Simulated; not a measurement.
{"formula": "RbPb2Br5", "space_group": "I4/mcm", "property": "the gap in a hybrid made for molecules, with unscreened exchange at long range", "method": {"name": "a long-range corrected hybrid, starting from the crystal as relaxed in r²SCAN+rVV10", "program": "dft", "settings": {"hybrid": "LC-wPBE"}, "run_in": "LC-ωPBE", "as_run": ["The DFT code calculated the crystal as relaxed in r²SCAN+rVV10, with no atom moved, in LC-ωPBE, which has no exact exchange at short range and 100% at long range, on PBE."], "in_general": "CAM-B3LYP (Yanai et al., 2004) and LC-ωPBE (Vydrov and Scuseria, 2006) lack a crystal's screening. Spin–orbit coupling and zero-point motion are left out. Allowing for those, in our tests CAM-B3LYP's gaps were 1 to 3 eV too wide in semiconductors and main-group oxides, and LC-ωPBE's 4 to 5, reaching 5 and 7 with partly filled d shells. CAM-B3LYP was within about 1 eV in alkali halides and alkaline-earth fluorides. The DFT code gives the levels and the moments. Our own scripts find the band edges, taking levels between the k-mesh's points from a like hybrid of shorter range.", "caveats": ["Spin–orbit coupling, which is left out, may narrow this gap. In our tests on 186 insulators with lead, pooled over methods from PBE and r²SCAN to hybrids and G₀W₀, it took 0.3 eV off the gap in the median, and up to 1.4."]}, "notes": ["The DFT code calculated the crystal as relaxed in r²SCAN+rVV10, with no atom moved, in LC-ωPBE, which has no exact exchange at short range and 100% at long range, on PBE."], "structure": {"cell": {"a": 8.394, "c": 14.41}, "sites": [["Rb", "4a", 0, 0, 0.25], ["Pb", "8h", 0.1633, 0.6633, 0], ["Br", "4c", 0, 0, 0], ["Br", "16l", 0.1549, 0.6549, 0.3629]], "relaxed_in": "r²SCAN+rVV10", "starting_structure": "a measured one from the Crystallography Open Database"}, "values": {"band_gap_by_LC-ωPBE_in_eV": 8.42}, "notes_on_the_results": {"notes": ["Band gap (LC-ωPBE): 8.42 eV, indirect, from a point near k = (0.56, 0, 0.03) to the zone-boundary point k = (0, 0, 1). The least direct gap is 8.59 eV, at the zone-boundary point k = (0, 0, 1). Spin–orbit coupling, which is left out, may narrow this gap. In our tests on 186 insulators with lead, pooled over methods from PBE and r²SCAN to hybrids and G₀W₀, it took 0.3 eV off the gap in the median, and up to 1.4. r²SCAN+rVV10's own gap is 3.35 eV, and its least direct gap is 3.48 eV. Here k is in the reciprocal axes of the conventional cell."]}, "run_times": {"this_calculation": ["LC-ωPBE single point (16 atoms, 16 k-points): 63 s on 16 vCPUs (Intel Xeon).", "The DFT code, double-range-separated hybrid single point with band energies (16 atoms, 16 k-points, bands at 3 k-points): 84 s on 16 vCPUs (AMD EPYC).", "Together these used 39 vCPU-minutes."]}}